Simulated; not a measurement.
{"formula": "Cu3TaS4", "space_group": "P-43m", "property": "point defect", "of": {"defect": "Ta on Cu's site"}, "method": {"name": "HSE06 supercell at one k-point, with the atoms held where r²SCAN left them after a search in PBEsol, and corrected for its size", "program": "VASP 6.6.1, with our DFT code for the band gap and the permittivities, and pydefect 0.10.1 for the correction"}, "notes": ["Each charge's spin was chosen at a k-point that splits degenerate levels, and in PBEsol unless another came close there, so a higher one may be the true one. Only the nearest neighbours are listed, so longer bonds may be left out.", "The remaining notes are on the crystal's structure and ground state.", "r²SCAN puts Cu's and Ag's filled d levels too high, so such a compound's gap is typically 0.6 to 1.1 eV too narrow, and can close."], "caution": "Some of these results are doubtful; see the notes after them.", "structure": {"cell": {"a": 5.493}, "sites": [["Cu", "3c", 0, 0.5, 0.5], ["Ta", "1b", 0.5, 0.5, 0.5], ["S", "4e", 0.2576, 0.2576, 0.2576]], "relaxed_in": "r²SCAN", "starting_structure": "a calculated one from the Materials Project"}, "values": {"host_band_gap_eV": 2.92, "stable_charges": [2, 1, 0, -1], "transition_levels": [{"charges": "+2/+1", "above_valence_band_eV": 0.08, "below_conduction_band_eV": 2.84}, {"charges": "+1/0", "above_valence_band_eV": 1.21, "below_conduction_band_eV": 1.71}, {"charges": "0/-1", "above_valence_band_eV": 2.55, "below_conduction_band_eV": 0.37}]}, "ground_state": {"method": "r²SCAN", "program": "our DFT code", "energy_above_hull_meV_per_atom": 0, "magnetic_order": "none"}, "notes_on_the_results": {"notes": ["Charges from +4 to −2 were calculated, in a supercell of 48 atoms whose images lie 9.5 Å apart. There, at one mean-value k-point, away from Γ, VASP relaxed 21 defect structures with PBEsol, and then, with r²SCAN, the best at each charge that the defect held. A relaxation stops, often at its first step in the second functional, once it is predicted to gain under 4 meV more in the first or 8 meV in the second, and that gain is counted. One that runs out of steps may have up to 50 meV left. The size correction (after Kumagai and Oba) uses a static permittivity of 6.1.", "VASP then ran HSE06 on five of the defect's structures and on the perfect cell, with the atoms held. Those are the states that were stable in r²SCAN or might become so, with any other spin that lay lowest in PBEsol but that neither of the two could hold, and the hybrid hasn't tested any other charge. The valence-band top is the perfect cell's highest level, moved by r²SCAN's step from its k-point to the true top, and the gap of 2.9 eV is HSE06's by our DFT code. These values leave out spin–orbit coupling, which narrows the ground state's gap by 0.05 eV.", "As the Fermi level rises through the gap, the defect's charge goes from +2 to +1, then 0, then −1. (+2/+1) lies 0.08 eV above the valence-band top and 2.84 eV below the conduction-band bottom. (+1/0) lies 1.21 eV above the valence-band top and 1.71 eV below the conduction-band bottom. (0/−1) lies 2.55 eV above the valence-band top and 0.37 eV below the conduction-band bottom.", "Counting from the valence-band top, the study from r²SCAN's energies, in the same gap, has (+2/+1) at 0.41 eV; (+1/0) at 1.41 eV; (0/−1) at 2.50 eV.", "At a charge of +2, it has 4 S at 2.39 Å and 2 Ta at 2.84 Å, where Cu had 4 S at 2.36 Å and 2 Ta at 2.75 Å. At a charge of +1, with one unpaired electron and 78% of the atoms' spin on three Ta, it has 4 S at 2.40 Å and 2 Ta at 2.84 Å, where Cu had 4 S at 2.36 Å and 2 Ta at 2.75 Å. At a charge of 0, it has 4 S at 2.39 Å and 2 Ta at 2.85 Å, where Cu had 4 S at 2.36 Å and 2 Ta at 2.75 Å. At a charge of −1, with one unpaired electron and 58% of the atoms' spin on one Ta, it has 4 S at 2.39 Å and 2 Ta at 2.87 Å, where Cu had 4 S at 2.36 Å and 2 Ta at 2.75 Å.", "Where Ta has a partly filled d or f shell, its levels are less sure, since its structures and spins come from semilocal functionals, and a hybrid too can misplace such a shell. That near the valence-band top, and at so high a charge, (+2/+1) may not lie in the gap at all, given the error of the correction for the cell's size.", "HSE06 often makes so wide a gap too narrow, by a few tenths of an eV or, in the widest, by over 2 eV, so levels may lie further from one edge or both than is given, and one just inside the true gap may be missed."], "on_the_method": {"known_error": "This sort of defect wasn't checked systematically, but donors' levels deeper than 0.1 eV were 0.3 eV from measured ones on average, and anion vacancies' 0.5 eV."}}, "run_times": {"this_property": ["Our DFT code, r²SCAN single point (8 atoms, 54 k-points): 5 s on 4 vCPUs (AMD EPYC 9R45).", "Our DFT code, HSE06 single point with band energies (8 atoms, 54 k-points, bands at 4 k-points): 18 s on 16 vCPUs (AMD EPYC).", "Our DFT code, r²SCAN single point with band energies (8 atoms, 108 k-points, bands at 4 k-points): 3 s on 4 vCPUs (AMD EPYC).", "Our DFT code, r²SCAN DFPT Γ-point phonons, permittivity and Born charges with their ground state (8 atoms, 5×5×5 k-mesh, further k-points of its own for the field's response): 19 s on 16 vCPUs (AMD EPYC).", "pydefect, finite-size charge corrections, 25 runs: 1 to 3 s each on 4 vCPUs, summing to 50 s.", "Its runs, timed or not, include those on the perfect crystal, and the semilocal search for the defect's structures."]}}